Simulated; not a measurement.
{"property": "local vibrational modes of a defect", "host": "bulk 2H-WSe₂", "formula": "WSe2", "defect": "P on a site of Se paired with a vacancy of Se", "symbol": "P_Se–v_Se", "charge": "-1", "space_group_of_the_host": "P6_3/mmc", "series": ["Local modes of P on a site of Se paired with another defect, in bulk 2H-WSe₂", "Local modes of P_Se–v_Se in bulk 2H-WSe₂, by charge", "Local modes of P_Se–v_Se(-1) across hosts"], "method": "Every value is calculated by DFT, and not measured, in the plane-wave PAW program VASP 6.6.1, and is in the meta-GGA r²SCAN unless it's under another method's name. The cell has 72 sites, on the measured lattice (Schutte et al., Journal of Solid State Chemistry, 1987, doi:10.1016/0022-4596(87)90057-0), with one mean-value k-point, a cutoff of 500 eV and the PAW files P_GW, Se_GW and W_sv_GW. Its charge has a uniform background, and its forces no correction for that. Each run began with a rough one in PBEsol, from neutral atoms, whose mismatch in charge can set off a BRMIX warning there. The form and spin that it starts from were the lowest at this charge in HSE06, in a search of many sites, shapes and spins in our DFT code, on an earlier build, in which this charge is stable for some Fermi levels. That leaves out states whose carrier spreads into the host's bands. Such a search misses a lower form in about 4% of cases. r²SCAN relaxed that start, and moved the light atom (P#1) by ±0.02 Å along three axes. The other force constants began as the perfect supercell's in r²SCAN, with guessed springs for new bonds. Those that a local mode needs were then calculated, by further moves along it, until at least 95% of it lay along calculated moves. That analysis is by our own code. To compare methods, the screened hybrid HSE06 and the GGAs PBEsol and RPBE were each set to relax the defect in that cell, and to move it there along the highest of those modes, up to three (only the highest of a degenerate set), allowing for a small change in their shape. All keep that one lattice. Each method's own would change its values. There is no dispersion term, spin–orbit coupling, temperature or zero-point expansion of the lattice.", "lab_check": "For modes of heavier atoms, r²SCAN passed a check against 45 measured lines in semiconductors, with none in an oxide. It found no mode for one. Its harmonic values of the rest were 2.0% off on average and 9% at worst, and its changes between defects in one host were 8% off, with the right sign in 269 of the 270 that were over 3%. HSE06 was about 2% off, and PBEsol and RPBE 3 to 4% too low. Over both H and heavier atoms, 45 isotope shifts were 4.6% off. Most of the measured lines were read in abstracts, reviews and tables, and no mode in a gap of the host's bands was among them.", "known_error": "In 95 defects in oxides, nitrides and other crystals with wide gaps, a cell of about twice this size changed local modes by 0.5% on average and 2.6% at most, but for one that relaxed otherwise. A 2×2×2 k-mesh changed those of about 120 defects by 0.2% on average and 3% at most. Harder PAW files at 950 eV changed 115 defects' modes by 0.5% on average and 7% at most. Moving every atom changed three defects' by at most 0.2%. A mode near a band's edge can count as local in one cell and not in another, and one can be missed if it's weakly localised, above all in a gap, or if it lies mostly on a displaced neighbour. Under 1,000 cm⁻¹ HSE06's values, which come from its forces, are now and then rough. ", "definitions": "A local mode here lies outside the perfect crystal's phonon bands (over 1% above their top, or in a gap and 2.5% clear of them), and has at least 30% of its kinetic energy on the light atoms and their neighbours. The defect's other atoms may have modes of their own, which are given apart, and only where they were calculated and lie over 2% above the bands. The point group is that of the atoms within about 3 Å of the defect, to 0.05 Å. Modes that it makes degenerate are given as one, at their mean, since the cell's shape and its k-points can split them, and can lower the point group too. Wavenumbers are harmonic unless they're called anharmonic, and are for each element's commonest isotope. Whether a mode shows in infrared absorption or Raman scattering isn't calculated. A light atom's force constants and own wavenumbers are with every other atom held, along its three principal axes, and aren't lines of a spectrum. Its quartiles are those of the wavenumbers among which its kinetic energy along that axis is shared once all atoms move. Inside the host's bands these are rough, since they rest mostly on the perfect crystal's force constants, and are no sharp lines. A small v is a vacancy.", "structure_in_r²SCAN": {"shape": "One P lies on a 3-fold site of Se, with 3 W at 2.41 to 2.46 Å. A 3-fold site of Se is empty, 3.17 Å from the P.", "point_group": "C1", "atoms_Å": {"P#1": "0.000 0.000 0.000", "W#2": "0.069 1.850 -1.549", "W#3": "-1.605 -0.866 -1.592", "W#4": "1.693 -0.935 -1.518"}, "largest_force_left_eV/Å": 0.007}, "electrons_in_r²SCAN": {"net_spin_μB": 0, "least_gap_within_one_spin_at_the_k_point_eV": 1.25, "energies_of_other_net_spins_above_it_unrelaxed_eV": {"2 μB": 1.08}}, "top_of_the_host's_phonon_bands_in_r²SCAN": "313 cm⁻¹, from the force constants of a perfect cell of 120 sites. Those lack the long-range field of the longest longitudinal optical waves, which may lie higher, or in a gap. Without that field a gap among the optical bands can also close, and a mode in it then isn't listed.", "local_modes": [{"r²SCAN_wavenumber_cm⁻¹": 379, "degeneracy": 1, "lies": "21% above the host's phonon bands", "shares_of_its_kinetic_energy": {"P#1": 0.88, "W#2": 0.07, "W#3": 0.02}, "moves_for_a_longest_of_1": {"P#1": "0.03 -0.35 0.94", "W#2": "0.00 0.08 -0.08", "W#3": "-0.03 -0.01 -0.05", "W#4": "0.03 -0.01 -0.04"}, "changes_of_bonds_with_those_moves": {"P#1–W#2": 0.98, "P#1–W#3": 0.57, "P#1–W#4": 0.47}, "direction_of_P#1's_move": "21° from the c axis", "by_method_cm⁻¹": {"r²SCAN": 379, "HSE06": 382, "PBEsol": 367, "RPBE": 368}, "methods'_range_as_%_of_their_mean": 4.2}, {"r²SCAN_wavenumber_cm⁻¹": 352, "degeneracy": 1, "lies": "12% above the host's phonon bands", "shares_of_its_kinetic_energy": {"P#1": 0.89, "W#3": 0.05, "W#2": 0.02, "W#4": 0.02}, "moves_for_a_longest_of_1": {"P#1": "0.20 0.92 0.33", "W#2": "-0.01 -0.06 0.03", "W#3": "-0.05 -0.05 -0.07", "W#4": "0.02 -0.05 -0.04"}, "changes_of_bonds_with_those_moves": {"P#1–W#2": -0.56, "P#1–W#3": 0.78, "P#1–W#4": 0.47}, "direction_of_P#1's_move": "70° from the c axis", "by_method_cm⁻¹": {"r²SCAN": 352, "HSE06": 351, "PBEsol": 338, "RPBE": 342}, "methods'_range_as_%_of_their_mean": 4.0}, {"r²SCAN_wavenumber_cm⁻¹": 321, "degeneracy": 1, "lies": "3% above the host's phonon bands, but so near them that the longest longitudinal optical waves, which the cell lacks, may reach it", "shares_of_its_kinetic_energy": {"P#1": 0.84, "W#4": 0.07, "W#3": 0.04}, "moves_for_a_longest_of_1": {"P#1": "-0.98 0.18 0.10", "W#2": "0.05 -0.02 0.00", "W#3": "0.08 0.00 0.06", "W#4": "0.09 -0.03 -0.08"}, "changes_of_bonds_with_those_moves": {"P#1–W#3": -0.61, "P#1–W#4": 0.92}, "direction_of_P#1's_move": "84° from the c axis", "by_method_cm⁻¹": {"r²SCAN": 321, "HSE06": 325, "PBEsol": 310, "RPBE": 310}, "methods'_range_as_%_of_their_mean": 4.7}], "light_atoms_in_r²SCAN": [{"atom": "P#1", "neighbours_Å": {"W#2": 2.414, "W#3": 2.421, "W#4": 2.459}, "principal_axes": [{"axis": "0.02 -0.35 0.93", "force_constant_eV/Å²": 14.8, "own_wavenumber_cm⁻¹": 360, "quartiles_cm⁻¹": [380, 380, 380]}, {"axis": "0.19 0.92 0.34", "force_constant_eV/Å²": 12.9, "own_wavenumber_cm⁻¹": 337, "quartiles_cm⁻¹": [350, 350, 350]}, {"axis": "0.98 -0.17 -0.09", "force_constant_eV/Å²": 10.4, "own_wavenumber_cm⁻¹": 302, "quartiles_cm⁻¹": [320, 320, 320]}]}], "bonds_by_method_Å": {"mean from P#1 to W#2, W#3 and W#4": {"r²SCAN": 2.431, "HSE06": 2.43, "PBEsol": 2.436, "RPBE": 2.448}}, "host_crystal": {"primitive_cell_Å": ["3.2820 0.0000 0.0000", "-1.6410 2.8423 0.0000", "0.0000 0.0000 12.9600"], "supercell_matrices": {"72 sites": [[-2, 2, 0], [-4, -2, 0], [1, 0, 1]]}}, "run_times": ["r²SCAN relaxation, force constants and local modes, in VASP, in the small cell (71 atoms): 1,806 s on 16 vCPUs (AMD EPYC).", "HSE06 relaxation and displacements, in VASP, in the small cell (71 atoms): 5,730 s on 32 vCPUs (Intel Xeon).", "PBEsol relaxation and displacements, in VASP, in the small cell (71 atoms): 827 s on 16 vCPUs (AMD EPYC).", "RPBE relaxation and displacements, in VASP, in the small cell (71 atoms): 874 s on 16 vCPUs (AMD EPYC).", "r²SCAN single point at another spin, in VASP, in the small cell (71 atoms): 217 s on 32 vCPUs (Intel Xeon)."]}